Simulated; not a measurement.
{"material": "Co(0001) on Ca-ended CaTiO₃(010) (orthorhombic perovskite structure)", "family": "metal films on oxides and halides", "design": {"metal": "Co(0001)", "substrate": "CaTiO3(010):Ca"}, "interface": "Co(0001) on Ca-ended CaTiO₃(010) (orthorhombic perovskite structure)", "metal_structure": "hcp", "model": "A clean film on a clean face, at 0 K. It is strained to a common cell with at least six of its atoms to a layer, and never to a smaller one or a multiple of that, even where the two lattices match, so it usually meets the face at many different sites. The work of adhesion is the work to part them, or twice the metal's surface energy if that is less. The contact angle follows from it by the Young–Dupré equation.", "method": "r²SCAN+rVV10 with PAW at 450 eV, in the DFT code. The learned potential PET-MAD searched for the face's reconstruction and the film's placing, and DFT relaxed the lowest that it found, with the ceramic's lower half held and the film's outer layers rigid. There is no dipole correction. Each material's crystal and surface energy, and an insulator's band edges, were calculated once beforehand, and aren't among this design's timed runs.", "check_against_measurements": {"summary": "The work of adhesion was compared with published wetting, mostly read at second hand (Harding 1970, Ogino 1973, Li 1992, Gladkikh 2015, and others). Nearly all is of liquid drops, whose works were divided by 0.78, the median ratio of the liquids' measured tensions to the calculated surface energies. On 46 pairs, changes were 0.73 J/m² off, against 0.84 for predicting none, but changes of substrate alone were no better than predicting none, and Fe, Co and Ni on silica came out about 1 J/m² too low. So the least change is supported only for a change of metal. A single contact angle, fitted to all pairs, does better, at 0.60. Pairs that reacted in the laboratory were left out, though some are allowed here, such as Ti on MgO. The angle was not scored, and the height and the barrier are unchecked. Three pairs that were found later, on Y₂O₃ and BaTiO₃, were missed by 0.4 to 0.6 J/m², and leave those figures nearly as they are. Only 16 of the listed crystals were compared, so the rest are unchecked, as are films of Sb, Bi and compounds.", "properties": {"work of adhesion": {"bar": "missed, with an error in a change of 0.73 J/m² where at most 0.45 was allowed, and 73% of signs right where 80% were needed", "least_change_taken_as_resolved": "0.8 J/m²"}}, "failed": {"a work of adhesion's change between two substrates": "an error in a change of 0.68 J/m², against a bar of 0.45 and 0.60 for predicting no change"}}, "known_limit": "The work to part is the strained film's, while the metal's surface energy is the unstrained one. The contact angle, the cap on the work of adhesion and any interface energy therefore mix the two, and may be biased where the strain changes the film's area by over 5%, as it does in this cell. The size of that bias wasn't calculated.", "warnings": ["This face's ending names its highest atoms, or an ionic crystal's highest cation, which needn't make up its whole outer plane.", "A barrier below about 1 eV may be no barrier at all, since r²SCAN's Fermi level stops near its own conduction edge, which lies up to 0.8 eV below HSE06's.", "The pair was screened for reactions by a potential with no spin, which can miss this metal's.", "There is no Hubbard U, and no spin unless the metal is a magnet, so electrons that pass to the oxide's cations are poorly described."], "work_of_adhesion_J_per_m2": 1.06, "work_to_part_J_per_m2": 1.06, "work_to_part_before_sides_relax_J_per_m2": 1.49, "work_to_part_by_PET_MAD_J_per_m2": 1.1, "given_back_as_sides_relax_J_per_m2": {"film": 0.35, "ceramic": 0.07}, "contact_angle_degrees": 126, "metal_surface_energy_J_per_m2": 2.55, "ceramic_surface_energy_mean_of_both_faces_J_per_m2": 1.47, "first_layer_above_highest_ceramic_atom_angstrom": 2.27, "first_layer_to_nearest_ceramic_atom": {"Co–Ca": {"least_angstrom": 2.75, "mean_angstrom": 3.02, "film_atoms": 21, "film_atoms_near_the_least": 14, "near_means_within_angstrom": 0.35}, "Co–O": {"least_angstrom": 2.05, "mean_angstrom": 2.79, "film_atoms": 21, "film_atoms_near_the_least": 8, "near_means_within_angstrom": 0.35}, "Co–Ti": {"least_angstrom": 3.88, "mean_angstrom": 4.47, "film_atoms": 21, "film_atoms_near_the_least": 8, "near_means_within_angstrom": 0.35}}, "in_the_top_angstrom_of_a_cell_of_the_bare_face": "2 O and 2 Ca", "area_angstrom2": 116.3, "film_principal_strains": [0.0617, -0.0083], "angle_as_laid_between_film_shortest_in_plane_bond_and_face_shortest_repeat_degrees": 11.5, "k_mesh": [3, 2, 1], "electron_barrier_with_HSE06_edges_eV": 0.96, "ceramic_HSE06_gap_on_its_mesh_eV": 3.94, "barrier_range_over_the_middle_atoms_eV": 0.51, "barrier_definition": "The bulk's HSE06 conduction edge, lined up on the electrostatic potential at the slab's middle atoms, less the slab's r²SCAN+rVV10 Fermi level. The range is the span of those atoms' line-ups. That span is between single sites of a thin, relaxed slab, and isn't the mean's error. In 173 test designs the innermost atoms alone moved the mean by at most about 0.25 eV.", "bulk_HSE06_and_r2SCAN_edges_seconds_on_16_CPUs": 83, "crystals": ["CaTiO₃ is indexed in Pnma, with a = 5.435 Å, b = 7.608 Å, c = 5.350 Å, as DFT relaxed it. It started from the Crystallography Open Database's entry 1567488, which PET-MAD relaxed first."], "structure_relaxed_by_PET_MAD": {"cell_angstrom": [[5.35, 5.435, 0.0], [-10.701, 10.869, 0.0], [0.0, 0.0, 32.617]], "elements": ["Ca", "Ca", "Ca", "Ca", "Ca", "Ca", "Ca", "Ca", "O", "O", "O", "O", "O", "O", "O", "O", "O", "O", "O", "O", "O", "O", "O", "O", "Ti", "Ti", "Ti", "Ti", "Ti", "Ti", "Ti", "Ti", "O", "O", "O", "O", "O", "O", "O", "O", "Ca", "Ca", "Ca", "Ca", "Ca", "Ca", "Ca", "Ca", "O", "O", "O", "O", "O", "O", "O", "O", "O", "O", "O", "O", "O", "O", "O", "O", "Ti", "Ti", "Ti", "Ti", "Ti", "Ti", "Ti", "Ti", "O", "O", "O", "O", "O", "O", "O", "O", "Ca", "Ca", "Ca", "Ca", "Ca", "Ca", "Ca", "Ca", "O", "O", "O", "O", "O", "O", "O", "O", "O", "O", "O", "O", "O", "O", "O", "O", "Ti", "Ti", "Ti", "Ti", "Ti", "Ti", "Ti", "Ti", "O", "O", "O", "O", "O", "O", "O", "O", "Ca", "Ca", "Ca", "Ca", "Ca", "Ca", "Ca", "Ca", "O", "O", "O", "O", "O", "O", "O", "O", "O", "O", "O", "O", "O", "O", "O", "O", "Ti", "Ti", "Ti", "Ti", "Ti", "Ti", "Ti", "Ti", "O", "O", "O", "O", "O", "O", "O", "O", "Co", "Co", "Co", "Co", "Co", "Co", "Co", "Co", "Co", "Co", "Co", "Co", "Co", "Co", "Co", "Co", "Co", "Co", "Co", "Co", "Co", "Co", "Co", "Co", "Co", "Co", "Co", "Co", "Co", "Co", "Co", "Co", "Co", "Co", "Co", "Co", "Co", "Co", "Co", "Co", "Co", "Co", "Co", "Co", "Co", "Co", "Co", "Co", "Co", "Co", "Co", "Co", "Co", "Co", "Co", "Co", "Co", "Co", "Co", "Co", "Co", "Co", "Co", "Co", "Co", "Co", "Co", "Co", "Co", "Co", "Co", "Co", "Co", "Co", "Co", "Co", "Co", "Co", "Co", "Co", "Co", "Co", "Co", "Co"], "positions_angstrom": [[-2.714, 5.143, 18.939], [-2.632, 10.741, 18.91], [-7.953, 10.648, 18.93], [2.635, 5.292, 18.892], [0.016, 8.012, 18.884], [-5.394, 7.902, 18.913], [-5.469, 13.531, 18.954], [0.024, 2.41, 18.919], [-2.277, 2.615, 19.144], [-2.229, 8.366, 19.157], [-7.854, 8.04, 19.162], [-7.829, 13.805, 19.174], [4.92, 5.398, 19.136], [-0.439, 5.693, 19.165], [-0.191, 10.791, 19.138], [-5.49, 11.125, 19.19], [1.516, 6.599, 17.413], [-3.772, 6.617, 17.513], [-3.764, 11.985, 17.299], [-9.174, 12.006, 17.527], [1.196, 9.297, 17.415], [-4.205, 9.319, 17.514], [-4.214, 14.731, 17.453], [1.075, 3.894, 17.469], [2.698, 8.096, 17.23], [-2.655, 8.158, 17.288], [-2.692, 13.549, 17.246], [-8.07, 13.592, 17.249], [0.024, 10.838, 17.216], [-5.319, 10.882, 17.285], [-5.368, 16.263, 17.229], [-0.057, 5.443, 17.279], [-1.568, 4.3, 16.974], [-1.53, 9.759, 16.904], [-6.881, 9.715, 17.085], [3.775, 4.279, 16.905], [-1.094, 1.554, 16.9], [-1.12, 7.052, 16.893], [-6.434, 7.008, 16.993], [-6.501, 12.455, 17.014], [2.673, 5.637, 15.255], [-2.613, 5.678, 15.288], [-2.678, 11.067, 15.259], [-7.973, 11.061, 15.308], [-0.046, 2.95, 15.266], [-0.005, 8.367, 15.26], [-5.382, 8.356, 15.295], [-5.376, 13.784, 15.285], [2.328, 8.027, 15.283], [-3.072, 8.076, 15.3], [-3.012, 13.533, 15.295], [2.262, 2.588, 15.317], [-4.924, 5.349, 15.295], [-5.031, 10.743, 15.306], [-10.295, 10.738, 15.298], [0.341, 5.339, 15.292], [-1.104, 1.563, 13.679], [-1.121, 7.014, 13.686], [-6.459, 7.008, 13.691], [-6.472, 12.444, 13.701], [-1.568, 4.291, 13.681], [-1.548, 9.729, 13.692], [-6.923, 9.736, 13.665], [3.79, 4.279, 13.701], [-5.346, 5.451, 13.398], [-5.363, 10.862, 13.402], [0.001, 0.005, 13.406], [0.001, 5.445, 13.406], [-2.673, 2.729, 13.395], [-2.676, 8.161, 13.415], [-8.033, 8.159, 13.392], [2.673, 2.712, 13.402], [1.114, 9.276, 13.102], [-4.239, 9.291, 13.103], [-4.241, 14.703, 13.092], [1.114, 3.843, 13.112], [1.561, 6.559, 13.103], [-3.788, 6.57, 13.095], [-3.787, 11.996, 13.128], [-9.135, 11.99, 13.102], [-2.721, 5.206, 11.477], [-2.721, 10.641, 11.477], [-8.072, 10.641, 11.477], [2.629, 5.206, 11.477], [0.046, 7.923, 11.477], [-5.304, 7.923, 11.477], [-5.304, 13.358, 11.477], [0.046, 2.489, 11.477], [-2.262, 2.82, 11.477], [-2.262, 8.255, 11.477], [-7.612, 8.255, 11.477], [-7.612, 13.689, 11.477], [4.937, 5.537, 11.477], [-0.414, 5.537, 11.477], [-0.414, 10.972, 11.477], [-5.764, 10.972, 11.477], [1.546, 6.61, 9.913], [-3.805, 6.61, 9.913], [-3.805, 12.044, 9.913], [-9.155, 12.044, 9.913], [1.13, 9.327, 9.913], [-4.22, 9.327, 9.913], [-4.22, 14.761, 9.913], [1.13, 3.892, 9.913], [2.69, 8.082, 9.607], [-2.66, 8.082, 9.607], [-2.66, 13.517, 9.607], [-8.01, 13.517, 9.607], [-0.014, 10.8, 9.607], [-5.365, 10.8, 9.607], [-5.365, 16.234, 9.607], [-0.014, 5.365, 9.607], [-1.549, 4.309, 9.255], [-1.549, 9.744, 9.255], [-6.899, 9.744, 9.255], [3.802, 4.309, 9.255], [-1.126, 1.592, 9.255], [-1.126, 7.027, 9.255], [-6.476, 7.027, 9.255], [-6.476, 12.461, 9.255], [2.77, 5.608, 7.539], [-2.58, 5.608, 7.539], [-2.58, 11.042, 7.539], [-7.931, 11.042, 7.539], [-0.094, 2.89, 7.539], [-0.094, 8.325, 7.539], [-5.445, 8.325, 7.539], [-5.445, 13.76, 7.539], [2.238, 8.073, 7.677], [-3.112, 8.073, 7.677], [-3.112, 13.508, 7.677], [2.238, 2.638, 7.677], [-4.913, 5.356, 7.677], [-4.913, 10.79, 7.677], [-10.263, 10.79, 7.677], [0.438, 5.356, 7.677], [-1.208, 1.426, 6.039], [-1.208, 6.86, 6.039], [-6.558, 6.86, 6.039], [-6.558, 12.295, 6.039], [-1.466, 4.143, 6.039], [-1.466, 9.578, 6.039], [-6.817, 9.578, 6.039], [3.884, 4.143, 6.039], [-5.249, 5.515, 5.876], [-5.249, 10.95, 5.876], [-10.6, 10.95, 5.876], [0.102, 5.515, 5.876], [2.575, 8.232, 5.876], [-2.776, 8.232, 5.876], [-2.776, 13.667, 5.876], [2.575, 2.798, 5.876], [1.167, 9.316, 5.5], [-4.183, 9.316, 5.5], [-4.183, 14.751, 5.5], [1.167, 3.882, 5.5], [1.509, 6.599, 5.5], [-3.841, 6.599, 5.5], [-3.841, 12.033, 5.5], [-9.192, 12.033, 5.5], [3.473, 13.941, 21.085], [0.071, 10.429, 21.044], [-2.278, 10.895, 21.55], [1.854, 12.154, 21.412], [-0.513, 12.713, 21.525], [-2.925, 13.251, 21.057], [-5.489, 13.758, 21.575], [1.177, 14.525, 21.411], [-1.301, 15.005, 21.458], [-3.792, 15.53, 21.436], [-6.111, 16.117, 21.088], [-8.983, 16.657, 21.475], [0.288, 16.776, 21.098], [-2.048, 17.354, 21.447], [-4.433, 17.849, 21.468], [-7.373, 18.512, 21.085], [-9.659, 19.001, 21.482], [-2.783, 19.601, 21.096], [-5.244, 20.217, 21.394], [-7.874, 20.787, 21.568], [-6.047, 22.431, 21.115], [-0.305, 9.015, 23.106], [1.492, 10.722, 23.197], [-0.851, 11.285, 23.278], [3.478, 12.554, 23.107], [0.893, 13.136, 23.285], [-1.754, 13.578, 23.236], [-4.088, 14.156, 23.262], [2.642, 14.846, 23.228], [0.155, 15.466, 23.225], [-2.45, 15.988, 23.269], [-5.023, 16.416, 23.22], [-7.376, 17.041, 23.095], [-3.589, 11.872, 23.128], [-0.635, 17.716, 23.248], [-3.109, 18.35, 23.24], [-5.796, 18.812, 23.157], [-8.229, 19.26, 23.254], [-6.843, 14.742, 23.15], [-3.897, 20.58, 23.206], [-6.383, 21.178, 23.225], [-10.17, 17.546, 23.224], [3.789, 13.994, 25.114], [0.222, 10.371, 25.114], [-2.326, 10.889, 25.114], [2.006, 12.183, 25.114], [-0.542, 12.7, 25.114], [-3.09, 13.218, 25.114], [-5.638, 13.735, 25.114], [1.242, 14.512, 25.114], [-1.306, 15.029, 25.114], [-3.854, 15.547, 25.114], [-6.402, 16.064, 25.114], [-8.95, 16.582, 25.114], [0.477, 16.841, 25.114], [-2.071, 17.358, 25.114], [-4.619, 17.876, 25.114], [-7.166, 18.394, 25.114], [-9.714, 18.911, 25.114], [-2.835, 19.688, 25.114], [-5.383, 20.205, 25.114], [-7.931, 20.723, 25.114], [-6.147, 22.534, 25.114], [-0.117, 8.991, 27.117], [1.666, 10.802, 27.117], [-0.882, 11.32, 27.117], [3.45, 12.614, 27.117], [0.902, 13.132, 27.117], [-1.646, 13.649, 27.117], [-4.194, 14.167, 27.117], [2.685, 14.943, 27.117], [0.138, 15.461, 27.117], [-2.41, 15.978, 27.117], [-4.958, 16.496, 27.117], [-7.506, 17.013, 27.117], [-3.43, 11.838, 27.117], [-0.627, 17.79, 27.117], [-3.175, 18.307, 27.117], [-5.723, 18.825, 27.117], [-8.27, 19.342, 27.117], [-6.742, 14.684, 27.117], [-3.939, 20.636, 27.117], [-6.487, 21.154, 27.117], [-10.054, 17.531, 27.117]]}, "structure_relaxed_by_DFT": {"cell_angstrom": [[5.35, 5.435, 0.0], [-10.701, 10.869, 0.0], [0.0, 0.0, 32.617]], "elements": ["Ca", "Ca", "Ca", "Ca", "Ca", "Ca", "Ca", "Ca", "O", "O", "O", "O", "O", "O", "O", "O", "O", "O", "O", "O", "O", "O", "O", "O", "Ti", "Ti", "Ti", "Ti", "Ti", "Ti", "Ti", "Ti", "O", "O", "O", "O", "O", "O", "O", "O", "Ca", "Ca", "Ca", "Ca", "Ca", "Ca", "Ca", "Ca", "O", "O", "O", "O", "O", "O", "O", "O", "O", "O", "O", "O", "O", "O", "O", "O", "Ti", "Ti", "Ti", "Ti", "Ti", "Ti", "Ti", "Ti", "O", "O", "O", "O", "O", "O", "O", "O", "Ca", "Ca", "Ca", "Ca", "Ca", "Ca", "Ca", "Ca", "O", "O", "O", "O", "O", "O", "O", "O", "O", "O", "O", "O", "O", "O", "O", "O", "Ti", "Ti", "Ti", "Ti", "Ti", "Ti", "Ti", "Ti", "O", "O", "O", "O", "O", "O", "O", "O", "Ca", "Ca", "Ca", "Ca", "Ca", "Ca", "Ca", "Ca", "O", "O", "O", "O", "O", "O", "O", "O", "O", "O", "O", "O", "O", "O", "O", "O", "Ti", "Ti", "Ti", "Ti", "Ti", "Ti", "Ti", "Ti", "O", "O", "O", "O", "O", "O", "O", "O", "Co", "Co", "Co", "Co", "Co", "Co", "Co", "Co", "Co", "Co", "Co", "Co", "Co", "Co", "Co", "Co", "Co", "Co", "Co", "Co", "Co", "Co", "Co", "Co", "Co", "Co", "Co", "Co", "Co", "Co", "Co", "Co", "Co", "Co", "Co", "Co", "Co", "Co", "Co", "Co", "Co", "Co", "Co", "Co", "Co", "Co", "Co", "Co", "Co", "Co", "Co", "Co", "Co", "Co", "Co", "Co", "Co", "Co", "Co", "Co", "Co", "Co", "Co", "Co", "Co", "Co", "Co", "Co", "Co", "Co", "Co", "Co", "Co", "Co", "Co", "Co", "Co", "Co", "Co", "Co", "Co", "Co", "Co", "Co"], "positions_angstrom": [[-2.673, 5.147, 18.898], [-2.56, 10.692, 18.875], [-7.985, 10.617, 18.903], [2.679, 5.269, 18.835], [0.016, 7.948, 18.85], [-5.382, 7.902, 18.894], [-5.486, 13.488, 18.885], [0.016, 2.428, 18.886], [-2.271, 2.685, 19.098], [-2.222, 8.344, 19.12], [-7.741, 8.178, 19.146], [-7.794, 13.79, 19.117], [4.945, 5.44, 19.102], [-0.413, 5.633, 19.114], [-0.218, 10.869, 19.121], [-5.639, 11.101, 19.159], [1.537, 6.59, 17.405], [-3.761, 6.607, 17.494], [-3.768, 12.003, 17.405], [-9.153, 12.002, 17.5], [1.17, 9.295, 17.423], [-4.219, 9.32, 17.521], [-4.219, 14.727, 17.445], [1.075, 3.876, 17.437], [2.705, 8.099, 17.218], [-2.644, 8.14, 17.268], [-2.683, 13.546, 17.219], [-8.054, 13.57, 17.216], [0.035, 10.833, 17.193], [-5.328, 10.861, 17.264], [-5.36, 16.262, 17.211], [-0.038, 5.414, 17.245], [-1.578, 4.32, 16.921], [-1.536, 9.775, 16.889], [-6.896, 9.744, 16.998], [3.776, 4.304, 16.884], [-1.085, 1.58, 16.884], [-1.108, 7.061, 16.882], [-6.434, 7.028, 16.964], [-6.48, 12.48, 16.948], [2.681, 5.652, 15.236], [-2.61, 5.692, 15.26], [-2.661, 11.078, 15.248], [-7.974, 11.082, 15.28], [-0.047, 2.963, 15.245], [-0.007, 8.373, 15.245], [-5.382, 8.376, 15.274], [-5.378, 13.799, 15.255], [2.312, 8.039, 15.269], [-3.074, 8.09, 15.292], [-3.036, 13.503, 15.294], [2.257, 2.604, 15.292], [-4.918, 5.355, 15.286], [-4.987, 10.773, 15.304], [-10.286, 10.751, 15.283], [0.359, 5.35, 15.275], [-1.105, 1.574, 13.675], [-1.119, 7.024, 13.682], [-6.457, 7.017, 13.688], [-6.47, 12.448, 13.691], [-1.567, 4.302, 13.674], [-1.548, 9.74, 13.687], [-6.912, 9.734, 13.682], [3.794, 4.288, 13.691], [-5.345, 5.449, 13.384], [-5.356, 10.87, 13.394], [0.001, 0.008, 13.395], [0.004, 5.449, 13.39], [-2.672, 2.733, 13.388], [-2.675, 8.166, 13.404], [-8.027, 8.159, 13.383], [2.671, 2.717, 13.389], [1.113, 9.283, 13.089], [-4.238, 9.296, 13.091], [-4.233, 14.71, 13.085], [1.115, 3.85, 13.094], [1.561, 6.565, 13.086], [-3.786, 6.576, 13.085], [-3.786, 12.002, 13.105], [-9.135, 11.997, 13.084], [-2.721, 5.206, 11.477], [-2.721, 10.641, 11.477], [-8.072, 10.641, 11.477], [2.629, 5.206, 11.477], [0.046, 7.923, 11.477], [-5.304, 7.923, 11.477], [-5.304, 13.358, 11.477], [0.046, 2.489, 11.477], [-2.262, 2.82, 11.477], [-2.262, 8.255, 11.477], [-7.612, 8.255, 11.477], [-7.612, 13.689, 11.477], [4.937, 5.537, 11.477], [-0.414, 5.537, 11.477], [-0.414, 10.972, 11.477], [-5.764, 10.972, 11.477], [1.546, 6.61, 9.913], [-3.805, 6.61, 9.913], [-3.805, 12.044, 9.913], [-9.155, 12.044, 9.913], [1.13, 9.327, 9.913], [-4.22, 9.327, 9.913], [-4.22, 14.761, 9.913], [1.13, 3.892, 9.913], [2.69, 8.082, 9.607], [-2.66, 8.082, 9.607], [-2.66, 13.517, 9.607], [-8.01, 13.517, 9.607], [-0.014, 10.8, 9.607], [-5.365, 10.8, 9.607], [-5.365, 16.234, 9.607], [-0.014, 5.365, 9.607], [-1.549, 4.309, 9.255], [-1.549, 9.744, 9.255], [-6.899, 9.744, 9.255], [3.802, 4.309, 9.255], [-1.126, 1.592, 9.255], [-1.126, 7.027, 9.255], [-6.476, 7.027, 9.255], [-6.476, 12.461, 9.255], [2.77, 5.608, 7.539], [-2.58, 5.608, 7.539], [-2.58, 11.042, 7.539], [-7.931, 11.042, 7.539], [-0.094, 2.89, 7.539], [-0.094, 8.325, 7.539], [-5.445, 8.325, 7.539], [-5.445, 13.76, 7.539], [2.238, 8.073, 7.677], [-3.112, 8.073, 7.677], [-3.112, 13.508, 7.677], [2.238, 2.638, 7.677], [-4.913, 5.356, 7.677], [-4.913, 10.79, 7.677], [-10.263, 10.79, 7.677], [0.438, 5.356, 7.677], [-1.208, 1.426, 6.039], [-1.208, 6.86, 6.039], [-6.558, 6.86, 6.039], [-6.558, 12.295, 6.039], [-1.466, 4.143, 6.039], [-1.466, 9.578, 6.039], [-6.817, 9.578, 6.039], [3.884, 4.143, 6.039], [-5.249, 5.515, 5.876], [-5.249, 10.95, 5.876], [-10.6, 10.95, 5.876], [0.102, 5.515, 5.876], [2.575, 8.232, 5.876], [-2.776, 8.232, 5.876], [-2.776, 13.667, 5.876], [2.575, 2.798, 5.876], [1.167, 9.316, 5.5], [-4.183, 9.316, 5.5], [-4.183, 14.751, 5.5], [1.167, 3.882, 5.5], [1.509, 6.599, 5.5], [-3.841, 6.599, 5.5], [-3.841, 12.033, 5.5], [-9.192, 12.033, 5.5], [3.602, 13.961, 21.256], [0.099, 10.431, 21.098], [-2.48, 10.97, 21.635], [1.939, 12.181, 21.502], [-0.572, 12.668, 21.626], [-3.01, 13.262, 21.073], [-5.476, 13.726, 21.629], [1.187, 14.505, 21.539], [-1.303, 15.015, 21.556], [-3.81, 15.558, 21.594], [-6.22, 16.106, 21.237], [-8.905, 16.573, 21.567], [0.408, 16.759, 21.098], [-2.032, 17.382, 21.575], [-4.566, 17.903, 21.59], [-7.299, 18.481, 21.27], [-9.812, 19.008, 21.581], [-2.76, 19.606, 21.155], [-5.346, 20.222, 21.532], [-7.998, 20.752, 21.629], [-6.089, 22.441, 21.269], [-0.289, 8.913, 23.332], [1.483, 10.689, 23.376], [-0.944, 11.192, 23.402], [3.399, 12.512, 23.288], [0.829, 13.048, 23.442], [-1.789, 13.556, 23.375], [-4.178, 14.107, 23.428], [2.612, 14.827, 23.39], [0.08, 15.414, 23.385], [-2.453, 15.922, 23.449], [-5.072, 16.403, 23.394], [-7.503, 16.933, 23.328], [-3.587, 11.802, 23.388], [-0.647, 17.7, 23.4], [-3.215, 18.253, 23.418], [-5.844, 18.749, 23.356], [-8.33, 19.202, 23.409], [-6.843, 14.616, 23.28], [-3.953, 20.525, 23.374], [-6.542, 21.087, 23.409], [-10.172, 17.425, 23.371], [3.794, 14.028, 25.384], [0.228, 10.404, 25.384], [-2.32, 10.922, 25.384], [2.011, 12.216, 25.384], [-0.537, 12.734, 25.384], [-3.085, 13.251, 25.384], [-5.632, 13.769, 25.384], [1.247, 14.545, 25.384], [-1.301, 15.063, 25.384], [-3.849, 15.58, 25.384], [-6.397, 16.098, 25.384], [-8.945, 16.616, 25.384], [0.482, 16.874, 25.384], [-2.066, 17.392, 25.384], [-4.613, 17.91, 25.384], [-7.161, 18.427, 25.384], [-9.709, 18.945, 25.384], [-2.83, 19.721, 25.384], [-5.378, 20.239, 25.384], [-7.926, 20.756, 25.384], [-6.142, 22.568, 25.384], [-0.112, 9.024, 27.388], [1.671, 10.836, 27.388], [-0.876, 11.353, 27.388], [3.455, 12.647, 27.388], [0.907, 13.165, 27.388], [-1.641, 13.683, 27.388], [-4.189, 14.2, 27.388], [2.69, 14.976, 27.388], [0.143, 15.494, 27.388], [-2.405, 16.012, 27.388], [-4.953, 16.529, 27.388], [-7.501, 17.047, 27.388], [-3.424, 11.871, 27.388], [-0.622, 17.823, 27.388], [-3.17, 18.341, 27.388], [-5.717, 18.858, 27.388], [-8.265, 19.376, 27.388], [-6.736, 14.718, 27.388], [-3.934, 20.67, 27.388], [-6.482, 21.188, 27.388], [-10.049, 17.564, 27.388]]}, "run_times": ["search of a film's placings with PET-MAD (244 atoms): 573 s on 16 vCPUs (AMD EPYC).", "r²SCAN+rVV10 relaxation of a slab (244 atoms): 3,142 s on 60 vCPUs (AMD EPYC).", "r²SCAN+rVV10 relaxation of a slab, 4 runs (84 to 160 atoms): 124 to 4,434 s each on 16 vCPUs (AMD EPYC).", "r²SCAN+rVV10 levels of a slab (244 atoms): 561 s on 60 vCPUs (Intel Xeon)."]}